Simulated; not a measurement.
{"series": "Sc(N(CH3)2)*, on the clean faces of conductors", "what_changes": "the face", "about": "These values are gathered from the members' own records, and the series may have further members that aren't given here. A pair of members is compared in the methods that have both. The methods disagree on it if two put it in opposite orders, each by more than any stated margin, and it's otherwise too close to tell if one is within that margin. Signs are counted likewise. A percentage is null where the mean size is within the margin. Agreement between methods doesn't show that they're right.", "quantities": [{"quantity": "the energy of Sc(solid) + 2 CH4(g) + NH3(g) → Sc(N(CH3)2)* + 2.5 H2(g), in eV", "methods_and_checks": ["Plane-wave PAW DFT. rev-vdW-DF2 made the structures and vibrations, from starts that learned potentials proposed, and r²SCAN+rVV10, optB88-vdW and RPBE are single points on those structures. optB88-vdW is close kin to rev-vdW-DF2, so their agreement shows little, and RPBE has no dispersion, so it binds large fragments too weakly. A star marks what is adsorbed. Each fragment is alone in its cell on a clean face, where a film that grows is crowded and rough. Energies are electronic, with no zero-point energy unless they say so. Against 9 binding energies of H, O and small molecules on Ru, Rh and Ir, derived from measurements, the mean absolute error was 0.33 eV (29% of the mean size) in rev-vdW-DF2, 0.49 (43%) in r²SCAN+rVV10, 0.33 (29%) in optB88-vdW and 0.29 (25%) in RPBE. In rev-vdW-DF2, all of them were too strong. RPBE's error is mostly that of NH₃ and two alkanes, which it binds too weakly or not at all. In rev-vdW-DF2, 7 differences between them of over 0.2 eV (0.61 on average) were 25% off, and 100% had the right sign. So rev-vdW-DF2 missed our pass mark (0.2 eV and 25%, with differences under 50% off and 85% right in sign). Trends between faces are barely tested. No measured case had a halogen, a precursor or a large ligand, or was on Mo or a compound. In all 26 whole reactions that were checked against tabulated enthalpies (of metal halides, carbonyls and RuO₄), all four methods put the way from the gaseous precursor to the film too far uphill, by a mean 1.6 to 1.9 eV a molecule (47% to 57% of the mean size). Their spread doesn't show this error, and how it's shared among the steps is unknown."], "members": [{"member": "Al₃Sc(111)", "rev-vdW-DF2": 0.62, "r²SCAN+rVV10": 0.7, "optB88-vdW": 0.54, "RPBE": 1.67}, {"member": "ScSi(010)", "rev-vdW-DF2": 1.25, "r²SCAN+rVV10": 1.37, "optB88-vdW": 1.09, "RPBE": 2.24}], "agreement": {"margin": 0.05, "all methods but RPBE": {"on_each_member's_sign": {"agree": 2, "disagree": 0}, "on_each_pair's_order": {"agree": 1, "disagree": 0}}, "all methods": {"on_each_member's_sign": {"agree": 2, "disagree": 0}, "on_each_pair's_order": {"agree": 1, "disagree": 0}}, "r²SCAN+rVV10 against rev-vdW-DF2": {"on_each_member's_sign": {"agree": 2, "disagree": 0}, "on_each_pair's_order": {"agree": 1, "disagree": 0}, "mean_difference": 0.1, "mean_absolute_difference_as_percent_of_the_mean_size": 10.7, "mean_absolute_difference_in_changes_between_members_as_percent_of_their_mean_size": 6.3}, "optB88-vdW against rev-vdW-DF2": {"on_each_member's_sign": {"agree": 2, "disagree": 0}, "on_each_pair's_order": {"agree": 1, "disagree": 0}, "mean_difference": -0.12, "mean_absolute_difference_as_percent_of_the_mean_size": 12.8, "mean_absolute_difference_in_changes_between_members_as_percent_of_their_mean_size": 12.7}, "RPBE against rev-vdW-DF2": {"on_each_member's_sign": {"agree": 2, "disagree": 0}, "on_each_pair's_order": {"agree": 1, "disagree": 0}, "mean_difference": 1.02, "mean_absolute_difference_as_percent_of_the_mean_size": 109.1, "mean_absolute_difference_in_changes_between_members_as_percent_of_their_mean_size": 9.5}}}]}